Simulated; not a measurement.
{"material": "amorphous SiO₂/largely crystalline HfO₂ with an oxide layer of 75% Pm and 25% Lu", "family": "dipole layers between amorphous silica and largely crystalline hafnia", "design": {"dopant": "Pm", "codopant": "Lu", "share": 25}, "added_cations_1e14_per_cm2": {"Lu": 1.81, "Pm": 5.44}, "method": "Learned potentials made this structure. NEP89 quenched the two films, and PET-MAD relaxed them, and then, with every mass set to 25 u, melted the middle of the stack at 5000 K, held it at 3200 K for 4.5 ps, cooled it to 1400 K in 9 ps and then to 100 K, and relaxed it. r²SCAN in our DFT code at 500 eV (PAW, Γ point, dipole correction) then relaxed it for up to 12 steps, towards 0.12 eV/Å. Atoms tagged 0 stayed where the potentials put them, and those tagged 2 moved as one body. The undoped stacks' and crystalline oxides' values were calculated beforehand in our DFT code, with the same PAW files. A threshold shift is the vacuum step of a blank, which is the same stack with a layer of HfO₂, less this stack's. The learned potential is poor for open 4f shells, so it melted La in place of Pm, and only the DFT relaxation tells the two apart. There Pm is trivalent, with its 4f electrons held in the core, so their levels are left out of the gap.", "check_against_measurements": "This method missed its check: for six elements, differences between mean shifts were 0.32 V off, where 0.25 was allowed and predicting no change gives 0.44. That supports a large change's direction, and not its size. The other quantities are unchecked. No measured shift was compared for Lu. No measured shift was compared for Pm.", "limits": "There is no silicon channel, gate metal or fixed charge, and the layer was put at the interface by hand. The potentials have no explicit long-range electrostatics. PET-MAD's energies favour large dipoles more than r²SCAN's do, so it probably exaggerates differences between layers. The slab's free faces can set its gap. The melt's height is fixed by an assumed volume for each oxide, which the added thickness mostly repeats.", "note": "This is one small glass. Its step scatters from glass to glass by 0.6 to 1.2 V, depending on the layer, so only the mean of many is a prediction. A state's shares are as our DFT code divides it among the atoms, and another division would give other shares.", "caution": "Some of these results are doubtful; see the notes after them.", "zero_of_the_shifts": "The blank only adds HfO₂ to HfO₂, which should shift nothing, yet its vacuum step lies 0.26 ± 0.05 V from that of the stack with no layer, for an unknown cause. So the zero of these shifts is unsure by about that much, and those from the blank were mostly more negative than the measured ones.", "threshold_shift_of_all_cells_V": {"mean": -0.465, "standard_error": 0.071, "cells": 128, "mean_from_the_stack_with_no_layer": -0.201}, "r2SCAN": {"vacuum_step_hafnia_less_silica_eV": -1.512, "slab_gap_eV": 3.999, "highest_filled_state_shares": {"O": 0.94, "Si": 0.03, "Hf": 0.0, "Pm": 0.01, "Lu": 0.02}, "lowest_empty_state_shares": {"O": 0.39, "Si": 0.0, "Hf": 0.59, "Pm": 0.02, "Lu": 0.0}, "threshold_shift_V": -0.132, "largest_force_left_eV_per_angstrom": 2.776, "dopants": {"Lu": {"effective_coordination_number": 4.83, "oxygen_bond_angstrom": 2.173, "share_of_its_oxygens_on_Si": 0.7, "share_of_its_oxygens_on_Hf": 0.5}, "Pm": {"effective_coordination_number": 4.82, "oxygen_bond_angstrom": 2.342, "share_of_its_oxygens_on_Si": 0.63, "share_of_its_oxygens_on_Hf": 0.44}}, "Si_O_Si_bridges": 37, "oxygens_on_one_Si": 22, "O_O_bonds": 0}, "structure_from_the_learned_potentials": {"cell_angstrom": [10.5, 10.5, 30.0], "elements": "O O O O O O Si Si Si O O O Si O Si Si Si Si O O O O O Si O O O Si O O Si O O O Si O O O Si O O Si O O O O O Si Si O Si O O O O O Si O O Si O Si O Si Si Si O O Si O O O O Hf Hf O Hf Hf O O Hf O O O Hf O O O O O O O Hf O Hf O O O O O Hf Hf O O O Hf Hf Hf O Hf O Hf O O O Hf O Hf O O O O O Hf O O O O O Hf O O Hf O Hf O O O Hf O O Hf Hf O Pm Pm O O Pm Lu O O O O O Pm O O O O Pm O Pm Lu", "tags": "11001100000011010001100001110101101101101100000100001011100001010101011112222112122221212122212121222122211211112112121221211112221211111111221211111111111111111111", "positions_angstrom": [[4.598, 3.852, 15.897], [3.243, 5.581, 11.024], [2.245, 6.961, 6.286], [9.739, 0.756, 5.499], [0.448, 1.172, 11.365], [6.892, 10.278, 10.653], [4.377, 3.445, 7.067], [8.325, 4.834, 6.848], [2.793, 5.748, 7.214], [3.972, 4.904, 6.435], [1.731, 2.239, 9.138], [9.006, 8.667, 5.827], [7.56, 2.24, 16.261], [3.793, 8.064, 10.498], [6.05, 4.673, 9.076], [5.436, 9.989, 13.802], [5.438, 9.182, 6.904], [8.047, 7.608, 6.624], [8.058, 1.578, 7.27], [2.273, 9.764, 11.974], [2.399, 3.442, 14.304], [2.16, 9.079, 8.037], [0.265, 2.458, 7.076], [9.608, 6.411, 8.859], [4.755, 3.789, 8.628], [7.238, 4.006, 10.091], [2.162, 3.987, 16.845], [0.707, 10.071, 11.597], [3.973, 8.956, 6.228], [10.255, 9.439, 12.725], [6.451, 1.424, 7.148], [6.715, 6.715, 12.303], [7.042, 5.692, 14.628], [10.213, 9.863, 7.706], [8.79, 4.228, 10.705], [9.974, 3.283, 10.049], [1.187, 9.284, 5.629], [5.537, 6.046, 9.749], [6.034, 5.689, 13.342], [9.506, 5.06, 7.96], [9.241, 5.841, 10.367], [3.126, 3.235, 15.713], [5.422, 9.258, 8.547], [1.712, 4.614, 7.686], [3.032, 2.526, 6.954], [6.487, 8.022, 6.497], [5.645, 2.652, 6.436], [3.973, 6.536, 10.002], [9.346, 2.083, 6.41], [3.34, 6.514, 8.527], [2.411, 8.58, 6.501], [6.914, 4.845, 7.694], [5.074, 1.072, 13.764], [8.411, 7.38, 8.233], [0.395, 9.377, 10.168], [4.774, 9.152, 12.565], [0.886, 2.578, 10.549], [0.404, 7.352, 8.63], [8.251, 6.157, 5.911], [1.647, 2.975, 7.708], [6.047, 0.08, 6.344], [3.745, 9.403, 11.366], [5.942, 1.275, 8.681], [10.069, 0.606, 16.923], [10.173, 9.781, 6.085], [5.682, 10.47, 9.606], [8.738, 3.546, 5.926], [4.29, 0.148, 10.462], [0.667, 8.96, 8.65], [0.119, 0.808, 15.408], [4.814, 9.264, 15.113], [4.523, 6.102, 13.857], [4.173, 2.543, 18.88], [2.07, 4.448, 22.968], [9.067, 4.442, 22.974], [0.318, 0.306, 22.677], [0.323, 7.031, 24.07], [8.424, 5.647, 16.03], [2.994, 1.746, 16.371], [7.321, 5.557, 22.69], [8.9, 7.992, 18.363], [7.321, 0.308, 22.684], [5.572, 5.888, 24.501], [0.302, 3.028, 22.486], [3.819, 1.778, 24.069], [2.145, 6.755, 15.333], [2.068, 0.638, 24.487], [9.794, 9.494, 17.104], [5.567, 3.076, 24.454], [4.576, 5.35, 18.261], [2.078, 8.331, 24.433], [3.837, 8.28, 22.481], [0.314, 1.78, 24.069], [7.613, 9.298, 19.202], [3.828, 7.034, 24.069], [2.455, 9.001, 16.873], [9.074, 8.329, 24.447], [10.106, 4.382, 15.464], [2.074, 5.892, 24.493], [2.062, 3.078, 24.436], [5.574, 9.693, 22.965], [0.352, 5.86, 19.601], [9.07, 0.633, 24.494], [3.823, 0.308, 22.675], [5.578, 8.33, 24.444], [7.352, 5.204, 20.367], [5.478, 3.64, 17.772], [5.573, 4.442, 22.977], [6.168, 1.636, 16.975], [10.488, 2.627, 20.501], [1.861, 6.432, 18.24], [2.14, 8.726, 18.87], [5.565, 0.633, 24.492], [3.7, 7.776, 19.719], [6.078, 6.774, 20.087], [7.317, 1.78, 24.076], [0.298, 8.049, 19.34], [9.069, 9.692, 22.967], [5.191, 8.811, 17.679], [9.076, 5.886, 24.498], [3.827, 3.029, 22.488], [7.034, 3.632, 19.155], [3.825, 5.555, 22.684], [0.957, 5.666, 16.466], [3.217, 0.156, 18.69], [5.419, 4.585, 20.934], [2.095, 5.212, 20.722], [9.061, 3.076, 24.452], [7.315, 3.026, 22.491], [2.072, 9.697, 22.961], [2.245, 9.84, 20.824], [0.32, 5.554, 22.684], [3.968, 5.799, 20.123], [5.638, 4.164, 12.736], [3.505, 0.822, 20.541], [9.254, 4.292, 20.848], [9.95, 7.003, 15.485], [0.596, 3.764, 18.941], [2.118, 2.424, 18.262], [8.794, 6.597, 19.917], [0.317, 8.279, 22.484], [7.326, 7.033, 24.076], [5.705, 8.596, 19.508], [7.327, 8.278, 22.486], [0.717, 8.8, 15.064], [4.317, 7.055, 16.076], [9.876, 5.897, 17.774], [0.634, 1.117, 18.036], [6.797, 2.105, 12.674], [3.446, 4.473, 12.69], [7.044, 9.88, 13.555], [8.685, 1.471, 17.216], [7.579, 7.009, 17.217], [8.74, 3.711, 12.247], [1.59, 3.38, 11.753], [10.471, 2.796, 13.897], [7.407, 3.837, 16.636], [7.963, 2.128, 14.703], [5.395, 10.303, 20.654], [9.234, 1.181, 20.409], [7.836, 8.56, 11.905], [1.945, 2.08, 20.342], [7.259, 1.233, 19.65], [4.266, 0.022, 16.76]]}, "structure_after_r2SCAN": {"cell_angstrom": [10.5, 10.5, 30.0], "elements": "O O O O O O Si Si Si O O O Si O Si Si Si Si O O O O O Si O O O Si O O Si O O O Si O O O Si O O Si O O O O O Si Si O Si O O O O O Si O O Si O Si O Si Si Si O O Si O O O O Hf Hf O Hf Hf O O Hf O O O Hf O O O O O O O Hf O Hf O O O O O Hf Hf O O O Hf Hf Hf O Hf O Hf O O O Hf O Hf O O O O O Hf O O O O O Hf O O Hf O Hf O O O Hf O O Hf Hf O Pm Pm O O Pm Lu O O O O O Pm O O O O Pm O Pm Lu", "tags": "11001100000011010001100001110101101101101100000100001011100001010101011112222112122221212122212121222122211211112112121221211112221211111111221211111111111111111111", "positions_angstrom": [[4.88, 3.78, 15.467], [3.267, 5.754, 11.172], [2.245, 6.961, 6.286], [9.739, 0.756, 5.499], [0.483, 1.196, 11.351], [6.981, 10.275, 10.565], [4.377, 3.445, 7.067], [8.325, 4.834, 6.848], [2.793, 5.748, 7.214], [3.972, 4.904, 6.435], [1.731, 2.239, 9.138], [9.006, 8.667, 5.827], [7.862, 2.478, 15.969], [3.796, 8.134, 10.451], [6.05, 4.673, 9.076], [5.652, 10.083, 13.641], [5.438, 9.182, 6.904], [8.047, 7.608, 6.624], [8.058, 1.578, 7.27], [2.341, 9.829, 11.956], [2.632, 3.631, 13.912], [2.16, 9.079, 8.037], [0.265, 2.458, 7.076], [9.608, 6.411, 8.859], [4.755, 3.789, 8.628], [7.189, 3.992, 10.12], [2.48, 4.108, 16.447], [0.788, 10.114, 11.558], [3.973, 8.956, 6.228], [10.373, 9.45, 12.697], [6.451, 1.424, 7.148], [6.93, 7.048, 11.958], [7.754, 5.736, 14.051], [10.213, 9.863, 7.706], [8.804, 4.184, 10.583], [9.796, 3.108, 9.829], [1.187, 9.284, 5.629], [5.508, 6.034, 9.738], [6.413, 6.14, 13.157], [9.506, 5.06, 7.96], [9.297, 5.773, 10.334], [3.35, 3.292, 15.294], [5.422, 9.258, 8.547], [1.712, 4.614, 7.686], [3.032, 2.526, 6.954], [6.487, 8.022, 6.497], [5.645, 2.652, 6.436], [3.974, 6.584, 10.011], [9.346, 2.083, 6.41], [3.34, 6.514, 8.527], [2.411, 8.58, 6.501], [6.914, 4.845, 7.694], [5.442, 1.187, 13.657], [8.411, 7.38, 8.233], [0.409, 9.395, 10.163], [4.856, 9.28, 12.48], [0.753, 2.596, 10.445], [0.404, 7.352, 8.63], [8.251, 6.157, 5.911], [1.647, 2.975, 7.708], [6.047, 0.08, 6.344], [3.808, 9.48, 11.305], [5.942, 1.275, 8.681], [10.327, 0.765, 16.508], [10.173, 9.781, 6.085], [5.73, 10.468, 9.59], [8.738, 3.546, 5.926], [4.329, 0.217, 10.406], [0.667, 8.96, 8.65], [0.377, 1.008, 15.016], [4.874, 9.543, 14.96], [5.192, 6.78, 14.091], [4.374, 2.969, 18.51], [2.298, 5.092, 22.535], [9.295, 5.086, 22.541], [0.546, 0.951, 22.243], [0.551, 7.676, 23.636], [8.828, 5.832, 15.665], [3.091, 1.823, 15.928], [7.549, 6.202, 22.256], [9.073, 8.256, 17.941], [7.549, 0.952, 22.25], [5.8, 6.532, 24.067], [0.53, 3.673, 22.052], [4.047, 2.423, 23.636], [2.555, 6.669, 14.782], [2.296, 1.283, 24.053], [9.988, 9.668, 16.613], [5.795, 3.72, 24.02], [4.94, 5.751, 17.663], [2.306, 8.976, 23.999], [4.065, 8.925, 22.047], [0.542, 2.424, 23.635], [7.833, 9.627, 18.786], [4.056, 7.678, 23.635], [2.648, 9.101, 16.61], [9.302, 8.973, 24.013], [10.457, 4.522, 15.22], [2.302, 6.536, 24.059], [2.29, 3.723, 24.002], [5.801, 10.338, 22.531], [0.534, 6.163, 19.248], [9.298, 1.278, 24.061], [4.051, 0.952, 22.241], [5.806, 8.974, 24.011], [7.525, 5.535, 19.927], [5.723, 3.971, 17.357], [5.801, 5.087, 22.544], [6.507, 1.859, 16.76], [10.695, 3.006, 20.159], [2.259, 6.291, 17.946], [2.304, 9.346, 18.59], [5.792, 1.278, 24.058], [3.807, 8.144, 19.263], [6.356, 7.143, 19.486], [7.545, 2.424, 23.643], [0.625, 8.272, 18.87], [9.297, 10.337, 22.534], [5.456, 9.298, 17.483], [9.304, 6.53, 24.065], [4.055, 3.674, 22.054], [7.216, 3.879, 18.822], [4.053, 6.2, 22.251], [1.299, 5.791, 16.141], [3.484, 0.656, 18.269], [5.561, 5.114, 20.475], [2.258, 5.529, 20.376], [9.288, 3.721, 24.018], [7.543, 3.671, 22.058], [2.299, 10.342, 22.527], [2.526, 10.411, 20.412], [0.547, 6.199, 22.25], [4.008, 6.144, 19.467], [5.606, 4.744, 12.687], [3.842, 1.434, 20.113], [9.538, 4.773, 20.382], [10.382, 7.162, 15.146], [0.707, 3.872, 18.44], [2.249, 2.586, 17.842], [8.986, 6.973, 19.507], [0.545, 8.923, 22.05], [7.553, 7.678, 23.642], [5.921, 8.988, 19.293], [7.555, 8.922, 22.052], [1.016, 8.992, 14.799], [4.424, 7.599, 16.112], [10.194, 6.15, 17.418], [0.922, 1.064, 17.679], [6.686, 2.802, 12.674], [3.497, 5.593, 13.256], [7.199, 9.666, 13.606], [9.008, 1.702, 16.896], [7.876, 7.233, 16.747], [8.794, 3.728, 12.133], [1.162, 3.602, 11.609], [10.629, 2.986, 13.541], [7.681, 4.074, 16.311], [8.157, 2.319, 14.413], [5.704, 10.874, 20.242], [9.443, 1.549, 20.117], [8.104, 8.85, 11.828], [2.155, 2.478, 19.946], [7.572, 1.481, 19.122], [4.756, 0.533, 16.433]]}, "notes_on_the_results": {"known_limit": "Where our DFT code holds a lanthanide's 4f shell in the core, it uses pslibrary's PAW files with an added f projector. That projector was set by agreement with VASP, so a repeat in VASP isn't wholly independent. "}, "run_times": ["melt and quench of 2 cells with the learned potential PET-MAD, 64 runs (164 atoms): 3,929 to 6,379 s each on 4 vCPUs (AMD EPYC).", "r²SCAN relaxation in our DFT code, 128 runs (164 atoms): 197 to 1,053 s each on 16 vCPUs (AMD EPYC, Intel Xeon).", "HSE06 single point in our DFT code, 4 runs (164 atoms): 778 to 956 s each on 16 vCPUs (AMD EPYC, Intel Xeon)."]}